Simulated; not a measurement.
{"formula": "Ba3CeSn2O9", "space_group": "P-3m1", "property": "Bader charges", "method": {"name": "r²SCAN, with Bader's analysis of the density", "program": "our DFT code", "known_error": "In our tests on over 100 crystals, our DFT code's and VASP's mean charges of an element differed by 0.01 e in the median, and by about 0.3 e at most, in perchlorates, where our DFT code's match a calculation with all the electrons."}, "notes": ["Sites are numbered by element in the order of the structure's list, and are given only where an element's atoms differ by 0.05 e or more.", "A Bader charge is not an oxidation state: in a salt it's usually smaller, and in an alloy it also counts how the atoms share the space.", "Our own script averages the atoms' charges, and gives any maximum of the density on a bond between two like atoms of a non-metal or metalloid to those atoms.", "The values leave out spin–orbit coupling.", "The remaining notes are on the crystal's structure and ground state.", "The gap in r²SCAN is typically 20 to 30% too narrow, by our tests."], "values": {"mean_charges_e": {"Ba": 1.59, "Ce": 2.32, "Sn": 2.55, "O": -1.35}, "charges_of_unlike_sites_e": {"O1": -1.39, "O2": -1.34}, "mean_basin_volumes_Å3": {"Ba": 23.0, "Ce": 14.7, "Sn": 9.7, "O": 13.9}}, "structure": {"cell": {"a": 5.977, "c": 7.363}, "sites": [["Ba", "1a", 0, 0, 0], ["Ba", "2d", "1/3", "2/3", 0.3253], ["Ce", "1b", 0, 0, 0.5], ["Sn", "2d", "1/3", "2/3", 0.8406], ["O", "3e", 0.5, 0, 0], ["O", "6i", 0.1724, 0.8276, 0.6777]], "relaxed_in": "r²SCAN", "starting_structure": "a calculated one from the Alexandria database"}, "ground_state": {"method": "r²SCAN", "program": "our DFT code", "energy_above_hull_meV_per_atom": 1, "magnetic_order": "none"}, "run_times": {"this_property": ["Our DFT code, r²SCAN single point with Bader charges (15 atoms, 240 k-points): 33 s on 4 vCPUs (Intel Xeon)."]}}